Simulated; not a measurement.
{"subject": "a clean grain boundary", "material": "MgO (rock salt)", "boundary": "Σ5 (430)/(100)[001] asymmetric tilt boundary", "method": "Plane-wave PAW DFT in our DFT code, at 0 K, without vibrations or spin–orbit coupling. The cell is a periodic bicrystal of 148 atoms, with two equivalent boundaries about 17 Å apart. r²SCAN relaxed its atoms (to 0.01 eV/Å, from a shaken start in place of the program's test for saddles) and its third vector, with the other two held at r²SCAN's bulk lattice. The boundary's energy is the bicrystal's excess over the perfect crystal, on the same k-points in the plane. The work of separation is the energy to part one boundary into two faces in the same repeat, so it has no plastic work and no larger reconstruction. The faces are as the cut leaves them, and may keep part of the boundary. r²SCAN relaxed the faces on a coarser mesh, and their energy is on the bicrystal's. The values in HSE06 and PBEsol are single points on r²SCAN's structures, scaled evenly to each method's own bulk volume. The bicrystal's mesh has 9 k-points (7 in HSE06), a Gaussian smearing of 0.01 eV is extrapolated to none, and the smooth cutoff's middle is 540 eV in r²SCAN, 510 eV in HSE06 and 510 eV in PBEsol. The search for lower electronic states was on for these energies.", "search": "Potentials only proposed the structures. 5,125 trials, many with annealing, varied the grains' slide and the boundary's number of atoms, in one coincidence cell alone, at the crystal's own composition. Most ran on the learned potential NEP89, and the learned potential PET-MAD ranked the best. The first two searches, which were independent, ended on the same energy. r²SCAN relaxed 3 candidates, and this is the lowest that ended soundly, or the simplest within 0.003 J/m² plus 0.7% of it. The cut is the weakest that the potential found among 68 flat and wavy ones, with the two weakest compared in r²SCAN.", "lab_check": "Too few measurements could be compared to pass or fail our energies of oxides' boundaries. The mean error of r²SCAN was 0.83 J/m² for 2 loosely measured polycrystals, MgO and Al₂O₃ (45% of their size). Two or three ordered boundaries stood for each.", "our_tests": "These are of samples from all our crystals. Of 62 boundaries searched again, about three times as long and from other seeds, 4 fell by 3 to 5% in energy and no other by over 1%. In 30, grains 1.7 times as thick changed the energy by 1.3% on average (at most 6.5%), and the excess volume by 0.03 Å (10% of its mean). Relaxing 13 again, with no symmetry and the program's own tolerances and test for saddles, left 12 within 0.5%, while one grain of the other transformed. On six, VASP's r²SCAN was within 3% of our DFT code's in the work of separation, and in the energy within 4%, or 0.003 J/m² for a twin of 0.02.", "doubts": ["Its work of separation is an upper bound, as a larger repeat or a further search may find a weaker cut."], "geometry": {"disorientation_deg": 36.9, "lower_grain's_directions": {"x": "[001]", "y": "[3-40]"}, "r²SCAN_lattice_constants_A": [4.204, 4.204, 4.204], "in_series": ["the misorientation of the (310) twin, on other planes through [001], at 18.4° (the plane's inclination to (310))"]}, "boundary_energy_J_m2": {"r²SCAN": 1.814, "HSE06": 1.694, "PBEsol": 1.724}, "work_of_separation_J_m2": {"r²SCAN": 1.13, "HSE06": 1.02, "PBEsol": 1.03}, "agreement": "The methods agree on the sign of the boundary's energy, and span 7% of r²SCAN's value. The methods agree on the sign of the work of separation, and span 10% of r²SCAN's value.", "r²SCAN_plain_faces": {"about": "r²SCAN relaxed the perfect crystal's slab, 14 Å thick or more and in its smallest repeat, at the flat cut on this plane that the potential found weakest. Where the grains' planes differ, it's the mean of their two slabs. Those faces may be polar, and then lie far above the reconstructed ones that a real crystal would have. The work to those faces is the work of that cleaving less the boundary's energy.", "work_of_cleaving_the_perfect_crystal_J_m2": 3.29, "work_of_separation_to_those_faces_J_m2": 1.48}, "r²SCAN_form": {"about": "A bond joins unlike atoms within 2.63 Å, so any between like atoms go uncounted. An atom is disturbed if its nearest shells, of twelve or more atoms, lie, as a root mean square, over a tenth of the shortest bond from their places in either grain. A hole's radius is the distance from its middle to the nearest nucleus. Counts are for one boundary.", "excess_volume_A3_per_A2": 1.21, "repeat_in_coincidence_cells": 1, "repeat's_area_A2": 44.2, "the_boundary's_plane_is": "no mirror or glide plane", "disturbed_atoms_per_nm2": 63.4, "net_bonds_missing_per_nm2": 22.6, "bonds_cut_in_separation_per_nm2": 13.6, "shortest_distances_A": {"bicrystal": {"Mg–Mg": 2.86, "Mg–O": 1.94, "O–O": 2.86}, "bulk": {"Mg–Mg": 2.97, "Mg–O": 2.1, "O–O": 2.97}}, "roomiest_hole's_radius_A": {"bicrystal": 2.53, "bulk": 1.82}}, "r²SCAN_sites": {"about": "The 12 most disturbed of the boundary's unlike sites, and then the bulk's.", "columns": ["element", "height_over_the_boundary_A", "in_each_repeat", "bonds", "shortest_bond_A", "mean_bond_A", "voronoi_volume_A3", "bader_charge_e"], "rows": [["Mg", -0.78, 1, 5, 1.99, 2.06, 11.5, 1.74], ["O", -0.77, 1, 5, 1.99, 2.06, 11.5, -1.74], ["Mg", 1.35, 1, 5, 1.95, 2.04, 11.0, 1.73], ["O", 1.37, 1, 5, 1.94, 2.03, 11.0, -1.73], ["Mg", 1.11, 1, 5, 1.98, 2.07, 12.0, 1.74], ["O", 1.13, 1, 5, 2.0, 2.07, 12.2, -1.74], ["Mg", -0.44, 1, 5, 1.94, 2.04, 11.3, 1.74], ["O", -0.43, 1, 5, 1.95, 2.04, 11.5, -1.73], ["Mg", 1.33, 1, 5, 1.99, 2.06, 12.7, 1.74], ["Mg", 1.34, 1, 5, 1.99, 2.06, 11.4, 1.74], ["O", 1.29, 1, 5, 1.98, 2.06, 13.1, -1.74], ["O", 1.29, 1, 5, 1.98, 2.06, 11.8, -1.74], ["Mg", "bulk", null, 6, 2.1, 2.1, 9.3, 1.74], ["O", "bulk", null, 6, 2.1, 2.1, 9.3, -1.74]]}, "band_edges_eV": {"about": "The bicrystal's levels are of its sampled k-points alone, which can miss their extremes by tenths of an eV, and a level within about 0.05 eV of an edge can't be told from it. The grains' edges are the perfect crystal's, aligned by the potentials at the atoms in their middles, and where the grains differ, the edge nearer to midgap is taken, and their offset alone narrows the cell's gap. A level beyond its edge, or a gap wider than the crystal's, comes from that sampling or the thin grains, and means only that no level was found in the gap there.", "r²SCAN": {"gap": 4.15, "the_perfect_crystal's_gap": 5.69, "highest_filled_level_over_the_valence_edge": 0.0, "lowest_empty_level_over_the_conduction_edge": -1.51, "upper_grain's_edges_over_the_lower's": -0.03}, "HSE06": {"gap": 5.12, "the_perfect_crystal's_gap": 6.55, "highest_filled_level_over_the_valence_edge": -0.01, "lowest_empty_level_over_the_conduction_edge": -1.41, "upper_grain's_edges_over_the_lower's": -0.03}, "PBEsol": {"gap": 3.48, "the_perfect_crystal's_gap": 4.62, "highest_filled_level_over_the_valence_edge": -0.01, "lowest_empty_level_over_the_conduction_edge": -1.11}}, "r²SCAN_other_forms": [{"repeat_in_coincidence_cells": 1, "boundary_energy_J_m2": 1.897, "excess_volume_A3_per_A2": 1.11}, {"repeat_in_coincidence_cells": 1, "boundary_energy_J_m2": 1.902, "excess_volume_A3_per_A2": 0.91}], "r²SCAN_structure": {"about": "The relaxed bicrystal, in Cartesian Å. One boundary lies at z = 16.76, and the other at about 1.", "cell": [[4.204, 0.0, 0.0], [2.102, 10.509, 0.0], [0.0, 3.237, 33.529]], "atoms": ["O 2.10 8.47 1.00", "Mg 4.20 8.43 1.01", "O 4.20 1.09 1.35", "Mg 2.10 1.11 1.36", "O 4.20 6.84 2.22", "Mg 2.10 6.87 2.25", "Mg 2.10 9.85 2.48", "O 4.20 9.85 2.49", "O 2.10 2.24 3.00", "Mg 4.20 2.19 3.02", "O 2.10 5.30 3.47", "Mg 4.20 5.33 3.50", "Mg 4.20 8.20 3.87", "O 2.10 8.20 3.87", "Mg 2.10 0.60 4.26", "O 4.20 0.59 4.26", "Mg 2.10 3.58 4.55", "O 4.20 3.58 4.57", "Mg 2.10 6.52 5.14", "O 4.20 6.53 5.15", "Mg 2.10 9.45 5.52", "O 4.20 9.46 5.52", "O 2.10 1.89 5.92", "Mg 4.20 1.89 5.92", "O 2.10 4.83 6.35", "Mg 4.20 4.83 6.36", "O 2.10 7.78 6.81", "Mg 4.20 7.78 6.81", "Mg 4.20 10.72 7.20", "O 2.10 10.72 7.20", "Mg 2.10 3.15 7.58", "O 4.20 3.15 7.59", "Mg 2.10 6.09 8.05", "O 4.20 6.10 8.05", "O 4.20 9.04 8.47", "Mg 2.10 9.04 8.47", "Mg 4.20 1.47 8.87", "O 2.10 1.47 8.87", "O 2.10 4.41 9.29", "Mg 4.20 4.42 9.29", "O 2.10 7.36 9.75", "Mg 4.20 7.36 9.76", "O 2.10 10.30 10.14", "Mg 4.20 10.30 10.14", "Mg 2.10 2.73 10.53", "O 4.20 2.73 10.53", "Mg 2.10 5.68 10.98", "O 4.20 5.68 10.99", "Mg 2.10 8.62 11.42", "O 4.20 8.62 11.42", "O 4.20 11.56 11.82", "Mg 2.10 11.57 11.82", "O 2.10 3.98 12.19", "Mg 4.20 3.99 12.20", "O 2.10 6.93 12.77", "Mg 4.20 6.93 12.79", "O 2.10 9.92 13.08", "Mg 4.20 9.91 13.08", "O 4.20 2.31 13.47", "Mg 2.10 2.31 13.47", "Mg 2.10 5.18 13.84", "O 4.20 5.21 13.87", "Mg 2.10 8.32 14.32", "O 4.20 8.27 14.34", "O 4.20 11.17 14.85", "Mg 2.10 11.17 14.86", "Mg 4.20 3.64 15.09", "O 2.10 3.66 15.12", "Mg 4.20 9.40 15.98", "O 2.10 9.42 15.99", "Mg 2.10 2.08 16.33", "O 4.20 2.04 16.34", "Mg 2.10 8.76 17.87", "O 4.20 8.80 17.89", "O 2.10 6.78 18.05", "O 4.20 4.80 18.06", "Mg 4.20 6.79 18.10", "Mg 2.10 4.79 18.10", "Mg 4.20 2.82 18.12", "O 2.10 2.79 18.14", "Mg 4.20 9.05 20.01", "O 2.10 9.04 20.02", "Mg 2.10 2.59 20.14", "O 4.20 2.61 20.15", "Mg 2.10 6.89 20.16", "O 4.20 6.89 20.16", "Mg 4.20 4.78 20.20", "O 2.10 4.77 20.20", "O 4.20 11.07 20.26", "Mg 2.10 11.06 20.31", "Mg 4.20 6.90 22.26", "O 2.10 6.89 22.26", "O 4.20 8.97 22.27", "Mg 2.10 4.77 22.27", "O 4.20 4.77 22.27", "Mg 2.10 8.97 22.28", "O 2.10 2.67 22.29", "Mg 4.20 2.67 22.29", "Mg 4.20 11.06 22.31", "O 2.10 11.06 22.32", "O 2.10 4.78 24.37", "O 4.20 6.87 24.38", "Mg 4.20 4.78 24.38", "Mg 2.10 6.87 24.38", "Mg 2.10 2.67 24.38", "O 4.20 2.67 24.38", "Mg 4.20 8.97 24.38", "O 2.10 8.97 24.39", "O 4.20 11.07 24.40", "Mg 2.10 11.07 24.40", "Mg 4.20 2.68 26.47", "O 2.10 2.68 26.47", "O 4.20 4.78 26.48", "O 2.10 11.07 26.49", "Mg 2.10 4.78 26.49", "Mg 4.20 11.07 26.49", "Mg 4.20 6.87 26.49", "Mg 2.10 8.97 26.49", "O 4.20 8.97 26.49", "O 2.10 6.87 26.49", "O 2.10 13.19 28.55", "Mg 4.20 13.20 28.56", "Mg 2.10 11.08 28.57", "O 4.20 11.08 28.58", "Mg 4.20 4.78 28.59", "O 2.10 8.98 28.60", "Mg 4.20 8.98 28.60", "O 2.10 4.78 28.60", "O 4.20 6.85 28.61", "Mg 2.10 6.85 28.61", "Mg 2.10 13.19 30.56", "O 4.20 13.19 30.61", "O 4.20 8.97 30.67", "Mg 2.10 8.97 30.67", "O 2.10 6.85 30.70", "Mg 4.20 6.86 30.71", "O 2.10 11.14 30.71", "Mg 4.20 11.15 30.73", "O 4.20 4.71 30.85", "Mg 2.10 4.69 30.86", "O 4.20 10.96 32.73", "Mg 2.10 10.93 32.75", "Mg 4.20 8.95 32.77", "Mg 2.10 6.96 32.77", "O 2.10 8.95 32.81", "O 4.20 6.96 32.82", "O 2.10 4.95 32.97", "Mg 4.20 4.99 33.00"]}, "run_times": ["search for the boundary's low forms, on the learned potential NEP89 (in LAMMPS) and the learned potential PET-MAD, 4 runs: 1,397 to 1,948 s each on 16 vCPUs (AMD EPYC).", "r²SCAN relaxation of the bulk, in our DFT code (2 atoms): 5 s on 16 vCPUs (AMD EPYC).", "r²SCAN relaxation of one form of the boundary, with single points of it and of the perfect crystal, in our DFT code, 3 runs (142 to 152 atoms): 93 to 214 s each on 16 vCPUs (AMD EPYC, Intel Xeon).", "r²SCAN single points of the bicrystal and the perfect crystal, in our DFT code (148 atoms): 389 s on 16 vCPUs (Intel Xeon).", "search for the weakest cut, on the learned potential PET-MAD (148 atoms): 89 s on 16 vCPUs (Intel Xeon).", "r²SCAN relaxation and single point of the cleaved cell, in our DFT code, 2 runs (148 atoms): 155 to 158 s each on 32 vCPUs (AMD EPYC, Intel Xeon).", "HSE06 relaxation of the bulk, in our DFT code (2 atoms): 25 s on 16 vCPUs (AMD EPYC).", "HSE06 single points of the bicrystal and the perfect crystal, in our DFT code (148 atoms): 100 s on one H100.", "HSE06 single point of the cleaved cell, in our DFT code (148 atoms): 58 s on one H100.", "PBEsol relaxation of the bulk, in our DFT code (2 atoms): 5 s on 16 vCPUs (AMD EPYC).", "PBEsol single points of the bicrystal and the perfect crystal, in our DFT code (148 atoms): 24 s on one H100.", "PBEsol single point of the cleaved cell, in our DFT code (148 atoms): 13 s on one H100.", "r²SCAN single points of the bicrystal and the perfect crystal, in our DFT code, 2 runs (142 to 152 atoms): 17 to 26 s each on one H100.", "search for the perfect crystal's weakest flat cut, on the learned potential PET-MAD (68 atoms): 34 s on 8 vCPUs (AMD EPYC).", "r²SCAN relaxation and single point of the cleaved cell, in our DFT code (68 atoms): 12 s on one H100.", "r²SCAN relaxation and single point of the cleaved cell, in our DFT code (14 atoms): 59 s on 8 vCPUs (Intel Xeon)."]}